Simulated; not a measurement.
{"formula": "KLaTe2", "space_group": "R-3m", "property": "dielectric response", "method": {"name": "r²SCAN perturbation theory for the field, and r²SCAN+rVV10 finite displacements for the vibrations, at 0 K", "program": "dft", "known_error": "In our tests against measurements, in r²SCAN, electronic permittivities of main-group and closed-shell compounds were typically 4% too high (65 crystals), and static ones under 20 were 4% off (85, mostly measured at room temperature)."}, "notes": ["The indices and the reflectance, at normal incidence, hold well below the gap and above the vibrations, and the polarisability is by Clausius and Mossotti's relation. A single permittivity is a mean over directions, and the single index and the reflectance follow from the mean electronic permittivity. The principal indices are listed lowest first, and the birefringence is their spread.", "Tensors have x along a and y in the plane of a and b, and a Born tensor is that of the atom at its site's listed position, with a row for each direction of the field.", "The listed frequencies are harmonic, at Γ and transverse, with each degenerate set given once. Stability away from Γ wasn't calculated.", "The values leave out spin–orbit coupling.", "The remaining notes are on the crystal's structure and ground state.", "The gap in r²SCAN+rVV10 is typically 20 to 30% too narrow, by our tests.", "With spin–orbit coupling a gap in r²SCAN+rVV10 is usually too narrow, so it needn't be nearer the real one than the gap without."], "structure": {"cell": {"a": 4.686, "c": 24.219}, "sites": [["K", "3a", 0, 0, 0], ["La", "3b", 0, 0, 0.5], ["Te", "6c", 0, 0, 0.2402]], "relaxed_in": "r²SCAN+rVV10", "starting_structure": "a measured one from the Crystallography Open Database"}, "values": {"static_permittivity": 11.6, "electronic_permittivity": 5.66, "ionic_permittivity": 5.95, "refractive_index": 2.38, "principal_refractive_indices": [2.141, 2.49, 2.49], "birefringence": 0.349, "reflectance_below_the_gap": 0.167, "electronic_polarisability_Å3_per_formula_unit": 22.3, "static_permittivity_tensor": [[13.7, 0, 0], [0, 13.7, 0], [0, 0, 7.49]], "electronic_permittivity_tensor": [[6.2, 0, 0], [0, 6.2, 0], [0, 0, 4.59]], "born_charges_e": [{"site": "K", "mean": 1.24, "tensor": [[1.01, 0, 0], [0, 1.01, 0], [0, 0, 1.69]]}, {"site": "La", "mean": 3.58, "tensor": [[4.44, 0, 0], [0, 4.44, 0], [0, 0, 1.85]]}, {"site": "Te", "mean": -2.41, "tensor": [[-2.72, 0, 0], [0, -2.72, 0], [0, 0, -1.77]]}], "infrared_active_frequencies_cm-1": [93, 113, 127, 150], "permittivity_that_each_adds": [0.72, 4.26, 0.94, 0.03], "other_optical_frequencies_cm-1": [89, 109], "highest_polar_longitudinal_frequency_cm-1": 165}, "ground_state": {"method": "r²SCAN+rVV10", "program": "dft", "energy_above_hull_meV_per_atom": 0, "magnetic_order": "none"}, "notes_on_the_results": {"notes": ["Of the 5.95 that the ions add to the mean permittivity, 4.26 comes from the vibration at 113 cm⁻¹ (kinetic energy 38% Te, 33% K and 28% La), 0.94 from that at 127 cm⁻¹ (68% K and 26% Te) and 0.72 from that at 93 cm⁻¹ (58% K and 40% La). The polar vibrations' mean frequency, weighted by what each adds and taken over inverse squares, is 112 cm⁻¹.", "The lowest optical vibration's kinetic energy is 100% Te, and the highest one's 62% La, 23% K and 15% Te.", "The structure's symmetry forbids piezoelectricity."]}, "run_times": {"this_property": ["r²SCAN+rVV10 finite-difference Γ-point phonons with their ground state (4 atoms, 108 k-points): 18 s on 4 vCPUs (AMD EPYC).", "r²SCAN DFPT permittivity and Born charges with their ground state (4 atoms, 108 k-points, further k-points of its own for the field's response): 37 s on 4 vCPUs (AMD EPYC).", "Together these used 3.7 vCPU-minutes."]}}